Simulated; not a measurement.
{"material": "Sr on ZnS(110)", "family": "semiconductors under one contact", "design": {"semiconductor": "ZnS", "face": "(110)", "contact": "Sr"}, "name": "Sr on ZnS(110)", "semiconductor": "ZnS", "semiconductor_face": "(110)", "contact": "Sr", "contact_structure": "fcc", "contact_space_group": "Fm-3m", "spin": "none, so any magnetic order is left out", "terminating_element": null, "segregated_element": null, "method": "Periodic cells of alternating semiconductor and contact, each with two interfaces and its own orientation of the contact, which takes the strain. The learned potential PET-MAD chose each cell's endings and arrangement. Our DFT code then relaxed all but the semiconductor's middle in r²SCAN (PAW, 480 eV). A barrier joins r²SCAN's Fermi level to the bulk's HSE06 band edges through the electrostatic potential in that middle, with spin–orbit coupling in the valence edge. It and the interface energy are means of the cell's two interfaces. The interface energy is against the bulk semiconductor and the strained contact, whose strain energy is the learned potential's, at the chemical potentials given, which are in the middle of any range that is left free, and against the pure element for any added atoms. That with no reservoir has each cell at the potentials that favour it least, of those that the two crystals allow. A relaxation has settled once its forces are under 0.12 eV/Å and the next step promises under 0.03 eV, or once they are under 0.35 eV/Å and two steps have gained under 0.03 eV.", "check_against_measurements": {"summary": "The calculated electron barriers were compared with 84 published values, for cleanly laid metals and a few silicides on 16 semiconductors, and their difference between two semiconductors under one contact was 0.42 eV off (root mean square), or 0.38 eV without two partly finished cases. Diamond, SiC, GaN and ZnO were then set aside, as their barriers had been 0.6 to 1.2 eV off in separate checks of changing the contact, and on the other eleven it was 0.30 eV off, against 0.58 eV for predicting none, with barriers that were 0.16 eV too low on average, and nearly 0.4 eV on ZnS, ZnTe and CdTe. The difference between two contacts on one III–V crystal was worse than predicting none, and so was that between two nitrides or other such compounds on Si or Ge. On Ge, counting a later comparison, six of the seven contacts that were calculated under 0.35 eV measure 0.49 to 0.60. The ordered alloys, InAs, GaSb, AlSb, AlP, BP, BAs, BeTe, CdSe, the polar faces of CdS, compound contacts on any of these but Si and Ge, hole barriers, interface energies and the effect of changing the face are unchecked.", "properties": {"electron barrier": {"bar": "missed, with an error in a change of 0.42 eV, against a bar of 0.40 and 1.50 for predicting no change, once two partly finished cases are counted", "least_change_taken_as_resolved": "0.45 eV"}}, "failed": {"a barrier's change between two contacts on one III–V crystal": "an error in a change of 0.22 eV, against a bar of 0.40 and 0.17 for predicting no change", "a barrier's change between two nitrides or other such compounds on Si or Ge": "an error in a change of 0.36 eV, against a bar of 0.40 and 0.26 for predicting no change"}}, "notes": ["every interface is clean and at 0 K; the search lets the outer 3 to 4 Å of each crystal mix, which for a reactive metal can take up most or all of the contact, as that may be only 11 Å thick", "the search is short and can miss the lowest arrangement, and the barriers have no image lowering or band bending", "the k-mesh is shifted to leave out the zone's centre, so states at a band's very edge aren't sampled; a negative barrier means that the Fermi level lies in the band, and its size is rough", "VASP supplied the band edges' small steps from the k-mesh to the true extrema, and the spin–orbit shift"], "caution": "Some of these results are doubtful; see the notes after them.", "electron_barrier_eV": 0.69, "hole_barrier_eV": 2.66, "hse06_band_gap_eV": 3.36, "interface_energy_J_per_m2": -3.95, "interface_energy_with_no_reservoir_J_per_m2": -3.37, "values_are": "means over the cells", "cells_without_a_result": 0, "barrier_standard_error_eV": 0.48, "barrier_standard_error_is": "from the difference between a cell's two interfaces", "chemical_potentials_against_the_elements_eV": {"Zn": -0.98, "S": -0.98, "Sr": 0.0}, "cells": [{"contact_face": "(110)", "contact_strains_percent": [2.0, 2.0], "area_angstrom2": 82.1, "formula": "S61Sr21Zn55", "electron_barrier_eV": 0.69, "hole_barrier_eV": 2.66, "interface_energy_J_per_m2": -3.95, "rough_electron_barriers_at_the_semiconductors_upper_and_lower_faces_from_the_field_in_its_middle_eV": [1.17, 0.22], "depth_of_the_deepest_atom_whose_bonding_differs_from_the_bulks_angstrom": 3.9, "k_mesh": [4, 4, 1], "largest_force_eV_per_angstrom": 0.103, "relaxation_settled": true, "thickest_mixed_layer_angstrom": 8.5, "contact_atoms": 21, "contact_atoms_over_3.6_angstrom_from_the_semiconductors": 0, "structure_from_the_learned_potential": {"lattice_angstrom": [[7.62, 0.0, 0.0], [0.0, 10.776, 0.0], [-3.109, 0.931, 38.241]], "species": ["Zn", "Zn", "Zn", "S", "Zn", "S", "Sr", "S", "Sr", "S", "S", "Sr", "S", "S", "Sr", "Sr", "Sr", "S", "S", "Zn", "Zn", "S", "S", "S", "Zn", "Zn", "Zn", "S", "Zn", "Zn", "Zn", "Zn", "S", "Zn", "S", "S", "S", "S", "S", "S", "S", "Zn", "Zn", "Zn", "Zn", "S", "S", "S", "S", "Zn", "Zn", "Zn", "Zn", "S", "S", "S", "S", "Zn", "Zn", "Zn", "Zn", "S", "S", "S", "S", "Zn", "Zn", "Zn", "Zn", "S", "S", "S", "S", "Zn", "Zn", "Zn", "Zn", "S", "S", "S", "S", "Zn", "Zn", "Zn", "Zn", "S", "S", "S", "S", "Zn", "Zn", "Zn", "Zn", "S", "S", "S", "S", "Zn", "Zn", "Zn", "Zn", "Zn", "Zn", "Zn", "Zn", "S", "S", "Zn", "Sr", "Zn", "S", "S", "Zn", "Sr", "S", "Sr", "S", "Sr", "Sr", "S", "Zn", "S", "S", "Zn", "Sr", "S", "S", "Sr", "Sr", "Sr", "S", "Sr", "Sr", "Sr", "Sr", "Sr", "Sr"], "cartesian_positions_angstrom": [[3.297, 4.517, -18.897], [-0.652, 2.696, -19.843], [1.582, 4.33, -16.395], [6.8, 7.704, -16.874], [1.307, 3.091, -18.54], [4.254, 0.074, -17.006], [5.708, 9.412, -14.683], [5.402, 3.651, -14.731], [3.01, 1.891, -15.07], [0.468, 0.405, -14.715], [3.551, 7.525, -14.132], [1.673, 5.44, -13.24], [7.514, 7.748, -13.107], [4.054, 0.385, -12.776], [5.546, 5.736, -12.545], [2.116, 9.205, -11.902], [6.569, 1.833, -12.512], [3.558, 4.111, -11.469], [7.6, 4.127, -11.434], [3.508, 1.916, -11.091], [6.807, 8.645, -11.036], [1.907, 6.977, -9.742], [5.694, 6.863, -9.705], [1.911, 1.134, -9.567], [3.675, 5.448, -9.564], [0.056, 5.486, -9.618], [7.414, 10.506, -9.692], [5.647, 1.43, -9.571], [3.896, 0.23, -8.833], [1.821, 8.054, -7.665], [1.887, 2.711, -7.693], [5.777, 8.014, -7.63], [3.786, 4.095, -7.681], [5.737, 2.808, -7.668], [0.03, 4.116, -7.704], [7.592, 9.464, -7.575], [3.821, 9.291, -7.468], [5.723, 6.7, -5.73], [5.71, 1.401, -5.769], [1.896, 6.741, -5.742], [1.902, 1.376, -5.765], [-0.013, 0.03, -5.681], [0.018, 5.365, -5.715], [3.816, 0.042, -5.644], [3.793, 5.382, -5.712], [0.0, 9.429, -3.81], [0.0, 4.041, -3.81], [3.81, 9.429, -3.81], [3.81, 4.041, -3.81], [1.905, 2.694, -3.81], [1.905, 8.082, -3.81], [5.715, 2.694, -3.81], [5.715, 8.082, -3.81], [1.905, 1.347, -1.905], [1.905, 6.735, -1.905], [5.715, 1.347, -1.905], [5.715, 6.735, -1.905], [3.81, 5.388, -1.905], [3.81, 0.0, -1.905], [7.62, 5.388, -1.905], [7.62, 0.0, -1.905], [3.81, 4.041, 0.0], [3.81, 9.429, 0.0], [0.0, 4.041, 0.0], [0.0, 9.429, 0.0], [5.715, 8.082, 0.0], [5.715, 2.694, 0.0], [1.905, 8.082, 0.0], [1.905, 2.694, 0.0], [5.715, 6.735, 1.905], [5.715, 1.347, 1.905], [1.905, 6.735, 1.905], [1.905, 1.347, 1.905], [0.0, 0.0, 1.905], [0.0, 5.388, 1.905], [3.81, 0.0, 1.905], [3.81, 5.388, 1.905], [0.0, 9.429, 3.81], [0.0, 4.041, 3.81], [3.81, 9.429, 3.81], [3.81, 4.041, 3.81], [1.905, 2.694, 3.81], [1.905, 8.082, 3.81], [5.715, 2.694, 3.81], [5.715, 8.082, 3.81], [1.922, 1.321, 5.709], [1.889, 6.796, 5.789], [5.717, 1.329, 5.696], [5.723, 6.752, 5.767], [3.774, 5.428, 5.711], [3.822, -0.018, 5.662], [0.025, 5.427, 5.68], [0.014, -0.01, 5.711], [3.806, 9.322, 7.541], [7.604, 3.983, 7.552], [3.748, 4.104, 7.638], [0.028, 9.532, 7.684], [5.623, 2.775, 7.483], [1.905, 2.657, 7.6], [5.849, 8.05, 7.73], [1.827, 7.873, 7.97], [3.681, 0.377, 8.771], [0.843, 5.055, 9.396], [4.358, 7.284, 9.638], [7.46, 10.91, 9.554], [5.521, 1.57, 9.528], [1.867, 1.38, 9.667], [7.152, 7.231, 9.843], [4.092, 4.205, 10.536], [2.045, 6.874, 10.311], [6.802, 9.929, 11.645], [5.677, 5.35, 12.766], [1.014, 8.457, 11.803], [4.239, 0.614, 12.034], [2.792, 2.915, 12.856], [0.871, 5.242, 12.992], [2.455, 9.551, 13.363], [5.152, 8.161, 13.572], [0.388, 0.985, 13.802], [0.098, 7.48, 15.293], [3.778, 4.868, 14.119], [5.406, 0.239, 14.766], [0.591, 3.479, 15.562], [2.0, 8.954, 15.553], [6.037, 5.156, 16.145], [3.789, 8.128, 16.946], [1.301, 10.926, 16.677], [2.088, 5.743, 16.743], [3.36, 2.058, 15.671], [6.422, 9.512, 16.998], [7.395, 8.34, 19.687], [4.835, 6.901, 19.414], [0.596, 2.514, 18.428], [2.238, 9.869, 19.233], [1.438, 6.77, 21.847], [3.518, 2.939, 21.511], [6.324, 9.813, 22.073]]}, "structure_relaxed_in_r2scan": {"lattice_angstrom": [[7.62, 0.0, 0.0], [0.0, 10.776, 0.0], [-3.648, 0.717, 38.124]], "species": ["Zn", "Zn", "Zn", "S", "Zn", "S", "Sr", "S", "Sr", "S", "S", "Sr", "S", "S", "Sr", "Sr", "Sr", "S", "S", "Zn", "Zn", "S", "S", "S", "Zn", "Zn", "Zn", "S", "Zn", "Zn", "Zn", "Zn", "S", "Zn", "S", "S", "S", "S", "S", "S", "S", "Zn", "Zn", "Zn", "Zn", "S", "S", "S", "S", "Zn", "Zn", "Zn", "Zn", "S", "S", "S", "S", "Zn", "Zn", "Zn", "Zn", "S", "S", "S", "S", "Zn", "Zn", "Zn", "Zn", "S", "S", "S", "S", "Zn", "Zn", "Zn", "Zn", "S", "S", "S", "S", "Zn", "Zn", "Zn", "Zn", "S", "S", "S", "S", "Zn", "Zn", "Zn", "Zn", "S", "S", "S", "S", "Zn", "Zn", "Zn", "Zn", "Zn", "Zn", "Zn", "Zn", "S", "S", "Zn", "Sr", "Zn", "S", "S", "Zn", "Sr", "S", "Sr", "S", "Sr", "Sr", "S", "Zn", "S", "S", "Zn", "Sr", "S", "S", "Sr", "Sr", "Sr", "S", "Sr", "Sr", "Sr", "Sr", "Sr", "Sr"], "cartesian_positions_angstrom": [[3.732, 4.558, -19.122], [-1.554, 3.684, -18.864], [2.198, 3.566, -17.387], [7.206, 7.665, -16.67], [0.683, 2.892, -19.386], [4.68, 0.09, -16.846], [5.913, 9.334, -14.623], [5.98, 3.692, -14.628], [3.5, 1.984, -14.916], [0.895, 0.287, -14.402], [3.539, 7.402, -14.28], [1.266, 5.295, -13.859], [7.462, 7.647, -12.947], [4.37, 0.302, -12.651], [5.386, 5.702, -12.525], [2.158, 9.194, -12.227], [6.925, 1.748, -12.333], [3.338, 4.049, -11.599], [7.585, 4.252, -11.467], [3.721, 1.909, -11.1], [6.917, 8.502, -10.899], [1.878, 7.008, -9.7], [5.639, 6.859, -9.652], [1.894, 1.157, -9.648], [3.53, 5.376, -9.66], [0.041, 5.518, -9.631], [7.476, 10.441, -9.63], [5.649, 1.382, -9.515], [3.823, 0.19, -8.884], [1.83, 8.035, -7.641], [1.855, 2.692, -7.742], [5.745, 8.007, -7.606], [3.755, 4.083, -7.721], [5.724, 2.812, -7.666], [0.014, 4.114, -7.704], [7.585, 9.428, -7.522], [3.803, 9.31, -7.443], [5.705, 6.682, -5.708], [5.702, 1.41, -5.756], [1.889, 6.72, -5.718], [1.895, 1.386, -5.772], [-0.019, 0.045, -5.675], [0.006, 5.356, -5.721], [3.806, 0.052, -5.638], [3.778, 5.362, -5.735], [0.0, 9.429, -3.81], [0.0, 4.041, -3.81], [3.81, 9.429, -3.81], [3.81, 4.041, -3.81], [1.905, 2.694, -3.81], [1.905, 8.082, -3.81], [5.715, 2.694, -3.81], [5.715, 8.082, -3.81], [1.905, 1.347, -1.905], [1.905, 6.735, -1.905], [5.715, 1.347, -1.905], [5.715, 6.735, -1.905], [3.81, 5.388, -1.905], [3.81, 0.0, -1.905], [7.62, 5.388, -1.905], [7.62, 0.0, -1.905], [3.81, 4.041, 0.0], [3.81, 9.429, 0.0], [0.0, 4.041, 0.0], [0.0, 9.429, 0.0], [5.715, 8.082, 0.0], [5.715, 2.694, 0.0], [1.905, 8.082, 0.0], [1.905, 2.694, 0.0], [5.715, 6.735, 1.905], [5.715, 1.347, 1.905], [1.905, 6.735, 1.905], [1.905, 1.347, 1.905], [0.0, 0.0, 1.905], [0.0, 5.388, 1.905], [3.81, 0.0, 1.905], [3.81, 5.388, 1.905], [0.0, 9.429, 3.81], [0.0, 4.041, 3.81], [3.81, 9.429, 3.81], [3.81, 4.041, 3.81], [1.905, 2.694, 3.81], [1.905, 8.082, 3.81], [5.715, 2.694, 3.81], [5.715, 8.082, 3.81], [1.922, 1.3, 5.677], [1.884, 6.817, 5.785], [5.717, 1.322, 5.683], [5.724, 6.759, 5.751], [3.77, 5.461, 5.706], [3.826, -0.04, 5.697], [0.028, 5.443, 5.683], [0.006, -0.026, 5.74], [3.808, 9.306, 7.571], [7.633, 3.986, 7.52], [3.763, 4.082, 7.56], [-0.003, 9.534, 7.706], [5.646, 2.77, 7.483], [1.926, 2.647, 7.563], [5.829, 7.979, 7.787], [1.793, 7.901, 8.023], [3.73, 0.326, 8.864], [0.771, 5.227, 9.296], [4.432, 7.68, 10.052], [7.525, 10.966, 9.556], [5.564, 1.58, 9.516], [1.915, 1.443, 9.605], [7.116, 7.321, 9.973], [4.014, 4.196, 10.455], [2.049, 6.913, 10.329], [7.007, 10.116, 11.696], [5.677, 5.211, 12.687], [1.101, 8.506, 11.88], [4.386, 0.687, 12.137], [2.766, 2.902, 12.87], [0.845, 5.185, 12.958], [2.599, 9.554, 13.362], [5.258, 8.102, 13.257], [0.496, 1.0, 13.902], [0.16, 7.524, 15.084], [3.809, 4.765, 14.011], [5.433, 0.354, 14.839], [0.56, 3.469, 15.613], [2.118, 8.999, 15.538], [6.032, 5.264, 16.066], [3.814, 8.078, 16.968], [1.34, 10.887, 16.729], [2.076, 5.794, 16.564], [3.397, 2.146, 15.946], [6.423, 9.422, 16.895], [7.284, 8.331, 19.545], [4.827, 6.759, 19.502], [0.061, 2.298, 18.468], [2.198, 9.71, 19.249], [1.211, 6.445, 21.624], [3.521, 2.602, 21.555], [6.178, 9.824, 21.786]]}}], "notes_on_the_results": {"notes": ["in cell 1 the two interfaces together are rich in the semiconductor's anions, as the search could choose among a face's endings and add atoms; a real contact with fewer to draw on could have another barrier", "in cell 1 none of the contact's atoms is clear of the semiconductor's, so the Fermi level is the reacted layer's, which needn't be a metal", "in its cell the two crystals have mixed, so the interface isn't abrupt: the barrier there is that of the mixed layer found, and not of the contact's own crystal and face, and the interface energy includes the heat of that reaction, as far as this thin cell and short search let it go", "the search could add or remove atoms at the chemical potentials given, as if from a reservoir, and the interface energy includes what that gained; had the two crystals been their only source, with pure elements left over, the same cells would give −3.37 J/m², or less if those elements reacted in turn", "the calculated gap is 0.2 to 0.4 eV narrower than the measured one"]}, "run_times": ["structure search with the learned potential PET-MAD, 2 runs (137 to 144 atoms): 312 to 507 s each on 16 vCPUs (AMD EPYC, Intel Xeon).", "r²SCAN relaxation in our DFT code (137 atoms): 535 s on 16 vCPUs (AMD EPYC).", "r²SCAN single point in our DFT code (137 atoms): 795 s on 16 vCPUs (AMD EPYC)."]}